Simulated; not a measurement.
{"formula": "Na3VO3S", "space_group": "R3c", "property": "Pockels effect", "method": {"name": "r²SCAN perturbation theory for χ⁽²⁾, the Raman tensors, the Born charges and the vibrations at Γ, in a clamped cell at 0 K and at low optical frequency", "program": "The DFT code, with our own scripts for combining those by Veithen, Gonze and Ghosez's formula", "known_error": "In our tests on ten bulk crystals with gaps over 1.5 eV in r²SCAN, a main entry was typically 16% from the measured one and 0.6 to 1.3 times it, but three or four times off against films of AlN and GaN, and other entries were rougher."}, "notes": ["r is in Voigt's notation, with x along a and z along c. Symmetry gives the entries that aren't listed, and all change sign in the inverted crystal.", "Each largest value is over all polarisations of the light and directions of the field. The field's sense, which isn't given, is the one that makes r positive, and its parts' signs follow that.", "A field E changes the refractive index n by −n³rE/2.", "The remaining notes are on the crystal's structure and ground state.", "In a chromate or an alkali metal's vanadate, the gap in r²SCAN can be too wide, as four were by 15 to 23% in our tests."], "structure": {"cell": {"a": 8.51, "c": 12.164}, "sites": [["Na", "18b", -0.0003, 0.309, 0], ["V", "6a", 0, 0, 0.2176], ["O", "18b", 0.0002, 0.1888, 0.1742], ["S", "6a", 0, 0, 0.4009]], "relaxed_in": "r²SCAN", "starting_structure": "a calculated one from the Materials Project"}, "values": {"largest_r_pm_per_V": 2.2, "largest_n3r_pm_per_V": 11.5, "largest_n3r_over_the_permittivity_along_the_field_pm_per_V": 1.72, "of_the_largest_r": {"light_polarised": "at θ = 74° from z and φ = −30° from x", "field": "at θ = 36° from z and φ = −30° from x", "electrons_part_pm_per_V": 1.93, "ions_part_pm_per_V": 0.27, "clamped_permittivity_along_the_field": 6.63, "vibrations_that_give_most": [{"frequency_cm-1": 452, "part_pm_per_V": 0.71, "kinetic_energy": "48% on V, 34% on S and 17% on O"}, {"frequency_cm-1": 847, "part_pm_per_V": -0.46, "kinetic_energy": "92% on O"}, {"frequency_cm-1": 171, "part_pm_per_V": 0.44, "kinetic_energy": "60% on S, 26% on Na and 11% on O"}]}, "of_the_largest_n3r": {"light_polarised": "at θ = 66° from z and φ = −30° from x", "field": "at θ = 46° from z and φ = −30° from x", "refractive_index": 1.74, "r_pm_per_V": 2.18, "electrons_part_pm_per_V": 1.9, "ions_part_pm_per_V": 0.28, "vibrations_that_give_most": [{"frequency_cm-1": 171, "part_pm_per_V": 0.68, "kinetic_energy": "60% on S, 26% on Na and 11% on O"}, {"frequency_cm-1": 452, "part_pm_per_V": 0.63, "kinetic_energy": "48% on V, 34% on S and 17% on O"}]}, "r_pm_per_V": {"r13": 2.04, "r51": 1.58, "r33": -1.2, "r22": 0.47}, "electrons_parts_pm_per_V": {"r13": 1.83, "r51": 1.56, "r33": -1.85, "r22": 0.35}, "ions_parts_pm_per_V": {"r13": 0.2, "r51": 0.02, "r33": 0.65, "r22": 0.12}, "refractive_indices_for_light_polarised": {"across c": 1.719, "along c": 1.864}}, "ground_state": {"method": "r²SCAN", "program": "dft", "energy_above_hull_meV_per_atom": 0, "magnetic_order": "none"}, "notes_on_the_results": {"notes": ["The electrons' response keeps r²SCAN's own gap, which is about 3.4 eV on its k-mesh, though a mesh can miss the band edges. The cell is clamped, as above its acoustic resonances, so the part that a piezoelectric strain adds is left out.", "The ratio of n³r to the clamped permittivity along the field is largest for about the same light and field as r."]}, "run_times": {"this_property": ["r²SCAN DFPT Raman tensors and χ⁽²⁾ with their ground state (16 atoms, 3×3×3 k-mesh, further k-points of its own for the field's response): 23 s on 16 vCPUs (AMD EPYC).", "r²SCAN DFPT Γ-point phonons, permittivity and Born charges with their ground state (16 atoms, 50 k-points, further k-points of its own for the field's response): 32 s on 16 vCPUs (AMD EPYC).", "Together these used 15 vCPU-minutes."]}}